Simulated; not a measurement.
{"formula": "SrPtIn", "space_group": "Pnma", "property": "surface energy and work function", "of": {"face": "(1 0 1)", "termination": "SrPt, with Sr at 0.32 Å beneath it as cut"}, "method": {"name": "r²SCAN on a slab", "program": "dft", "known_error": "In our r²SCAN tests, work functions were 0.2 eV too low on average and up to 0.7 (37 faces of 16 crystals), and five elements' mean surface energies within 21% of measurement; compounds' are untested."}, "notes": ["The surface stress is rough: in our test on one face of a metal, it went from 0.8 to 1.9 N/m with the mesh and the thickness.", "The cut breaks 11.6 Sr–In (3.48 to 3.59 Å), 11.6 Sr–Pt (3.17 to 3.30 Å), 7.7 Sr–Sr (3.82 Å) and 3.9 Pt–In (2.86 Å) bonds per nm², for the two new faces together.", "The slab is bare and stoichiometric. A learned potential (PET-OMat) chose its cut and starting positions, from which r²SCAN relaxed it. A reconstruction may have been missed, and no other thickness was tried.", "The values leave out spin–orbit coupling."], "values": {"surface_energy_J_per_m2": 0.69, "work_function_eV": 2.64, "tensile_surface_stress_averaged_over_directions_N_per_m": 0.8, "outer_atoms_move_out_from_slab_middle_A": {"Pt": -0.33, "Sr": 0.07}}, "structure": {"cell": {"a": 7.623, "b": 4.53, "c": 8.514}, "sites": [["Sr", "4c", 0.0304, 0.25, 0.1786], ["Pt", "4c", 0.2784, 0.25, 0.8795], ["In", "4c", 0.1463, 0.25, 0.5654]], "relaxed_in": "r²SCAN", "starting_structure": "a calculated one from the Materials Project", "slab": {"atoms": 24, "thickness_A": 11.4, "surface_cell": {"a": 4.53, "b": 11.43, "gamma": 90.0}}}, "ground_state": {"method": "r²SCAN", "program": "dft", "energy_above_hull_meV_per_atom": 0, "magnetic_order": "none"}, "run_times": {"this_property": ["The learned potential PET-OMat, first guess at the structure, which DFT may not use (12 atoms): 9 s on 4 vCPUs (Intel Xeon).", "The learned potential PET-OMat, screening and relaxations of candidate slabs, 3 runs (at most 112 atoms): from 35 s (1 face) to 3.3 min (13 faces) on 16 vCPUs, summing to 4.6 min.", "r²SCAN relaxation in a fixed cell, 4 runs (24 atoms, cell with vacuum, 4 steps): from 35 s to 69 s (both of those: 40 k-points) on 16 vCPUs (AMD EPYC), summing to 3.0 min.", "r²SCAN single point, 7 runs: from 18 s (12 atoms, 756 k-points) to 84 s (24 atoms, 96 k-points, cell with vacuum) on 16 vCPUs (AMD EPYC), summing to 4.4 min.", "Together these used 3.2 vCPU-hours.", "These runs were for 4 cuts of its faces together."]}}